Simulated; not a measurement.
{"material": "amorphous TiO₂ on monolayer MoS₂", "family": "amorphous insulators on monolayer channels", "design": {"channel": "MoS2", "host": "Ti", "guest": null, "share": 0.2, "nitrogen": 0}, "what": "one periodic stack of amorphous TiO₂ and monolayer MoS₂, with two interfaces", "formula": "Mo12Ti38H8O80S24", "method": "A stack is periodic, with one perfect trigonal prismatic sheet of 12 formula units between the two faces of a film of the insulator. The film was melted and quenched alone by the learned potential PET-MAD, with every mass set to 25 u, and four hydrogens on each face, which extra anions balance (two H₂O in an oxide). Restraints kept it within 21 Å, the anions apart, and each hydrogen on an anion near its face. That potential, with D3's dispersion, laid the sheet on the film and set the stack's height. Then r²SCAN+rVV10 relaxed its atoms for up to about eight steps at Γ, and r²SCAN at one other k-point lined up the sheet and the film's middle by the potentials at their atoms. The insulator's edges are medians over 6 cells of the glass alone, which PET-MAD quenched and r²SCAN relaxed. They are from PBE0 with 1/ε∞ of exact exchange, in one snapshot of PET-MAD's zero-point and 300 K vibrations. The sheet is cut from the 2H crystal, as r²SCAN+rVV10 relaxes that. Its edges are the free sheet's in HSE06, each moved as spin–orbit coupling moves r²SCAN's. The code is our DFT code, but for the crystal, the spin–orbit shifts and the glass's ε∞, which are VASP's.", "check_against_measurements": {"summary": "This method failed its check, against 20 barriers for holes by photoemission on MoS₂ and WS₂ of one or more layers. A change of insulator was 1.31 eV off (root mean square), where 0.5 was allowed and predicting no change gives 1.28. The values were 1.0 eV off, and the worst, one each of TiO₂ and ZnO, 2.5 eV. Three changes of channel on silica were 0.95 eV off, against 0.57. Six conduction edges by internal photoemission were from 0.4 eV too low to 1.4 eV too high. These figures are from before hydrogen was tethered to the anions in the melt. The channel's gap, which the barrier for electrons subtracts, is unchecked, as are the density, the permittivity and the bonds.", "properties": {}}, "caveats": ["The barriers rest on the dipoles of the film's faces, which the potential and the assumed amount of hydrogen set, and the standard errors leave that out. The potential feels no long-range field, and nothing keeps a film unpolarised. So a stack's barriers are for the film's middle, between faces whose own can differ by 2 eV. An insulator that is grown on a sheet may meet it quite differently, and its screening of the sheet's gap isn't included.", "A stack has a gap if r²SCAN gives it over 0.3 eV at its one k-point. The others are averaged in, and the mean is unsound if they are the majority.", "By our own rule, a cell is partly crystallised if its cations' strongest Bragg peak is over half a perfect crystal's. Glassy ones have 0.15 to 0.4 of it, and some lie between.", "The hybrid's gaps of these glasses can miss those of real films by about 2 eV either way. Silica's is 9.9 eV against a measured 8.9 (Afanas'ev and Stesmans, 2000).", "The quick quench leaves defects in some films, such as molecules of water, or silicon with under four anions."], "against_photoemission": "In this design's mean, the barrier for holes is within 0.1 eV of one group's measured value. In this design's estimate for four sheets, against channels of more than one layer, the barrier for holes is 2.46 eV above one group's measured value. Those two groups' measurements conflict by about 2.5 eV, once the calculated change with thickness is allowed for.", "this_stack": {"electron_barrier_ev": 0.191, "hole_barrier_ev": 2.38, "r2scan_gap_at_one_k_point_ev": 1.452}, "mean_of_all_stacks": {"electron_barrier_ev": 0.47, "hole_barrier_ev": 2.103, "percent_with_a_gap": 100.0}, "partly_crystallised": false, "strongest_bragg_peak_of_the_cations": 0.363, "closest_pair_across_without_hydrogen": {"atoms": "S–O", "angstrom": 3.05}, "hydrogens_on_no_anion": 0, "oxygens_with_two_or_more_hydrogens": 1, "quench_ps": 14.7, "structure_from_learned_potential": {"lattice_angstrom": [[11.0, 0.0, 0.0], [-5.5, 9.526, 0.0], [0.0, 0.0, 23.135]], "sites_fractional": [["Mo", 0.1561, 0.6719, 0.0773], ["S", 0.8233, 0.3369, 0.011], ["S", 0.8225, 0.3382, 0.1454], ["Mo", 0.3224, 0.0045, 0.0773], ["S", 0.9888, 0.6712, 0.0101], ["S", 0.9901, 0.6717, 0.1443], ["Mo", 0.1551, 0.1711, 0.0781], ["S", 0.8211, 0.8383, 0.0115], ["S", 0.8225, 0.8377, 0.1454], ["Mo", 0.3219, 0.5047, 0.0783], ["S", 0.9882, 0.1708, 0.0112], ["S", 0.9891, 0.1715, 0.1456], ["Mo", 0.4886, 0.8381, 0.0779], ["S", 0.1554, 0.5041, 0.0108], ["S", 0.1556, 0.5062, 0.1451], ["Mo", 0.4884, 0.3368, 0.078], ["S", 0.1556, 0.0052, 0.0104], ["S", 0.1558, 0.0043, 0.1448], ["Mo", 0.6555, 0.6712, 0.0781], ["S", 0.3215, 0.3384, 0.0114], ["S", 0.3223, 0.3381, 0.1455], ["Mo", 0.8221, 0.0045, 0.0786], ["S", 0.4885, 0.6709, 0.0109], ["S", 0.4898, 0.6715, 0.145], ["Mo", 0.6559, 0.1706, 0.0781], ["S", 0.3229, 0.8385, 0.0102], ["S", 0.3214, 0.8388, 0.1445], ["Mo", 0.823, 0.5041, 0.0777], ["S", 0.4898, 0.171, 0.0107], ["S", 0.4884, 0.1702, 0.1451], ["Mo", 0.9887, 0.8377, 0.0776], ["S", 0.6553, 0.5041, 0.0112], ["S", 0.6555, 0.5042, 0.1446], ["Mo", 0.9891, 0.3377, 0.0783], ["S", 0.6564, 0.0045, 0.011], ["S", 0.6552, 0.0043, 0.1456], ["Ti", 0.2896, 0.16, 0.635], ["Ti", 0.8349, 0.2476, 0.6064], ["Ti", 0.2505, 0.872, 0.3478], ["O", 0.3662, 0.876, 0.677], ["O", 0.585, 0.6067, 0.297], ["O", 0.5974, 0.3501, 0.2738], ["O", 0.6447, 0.5028, 0.6794], ["O", 0.6871, 0.3534, 0.8929], ["O", 0.4111, 0.7019, 0.6276], ["Ti", 0.8791, 0.6044, 0.4278], ["O", 0.2802, 0.0473, 0.8086], ["O", 0.6219, 0.5962, 0.8833], ["O", 0.1212, 0.0335, 0.6621], ["O", 0.1098, 0.7599, 0.6065], ["O", 0.152, 0.7356, 0.2908], ["Ti", 0.9898, 0.1339, 0.4235], ["Ti", 0.2525, 0.0647, 0.46], ["O", 0.6869, 0.2977, 0.6161], ["O", 0.024, 0.4233, 0.334], ["O", 0.7211, 0.1395, 0.5447], ["O", 0.4687, 0.2871, 0.5831], ["O", 0.8807, 0.7754, 0.6835], ["O", 0.7222, 0.7245, 0.7775], ["O", 0.5918, 0.7233, 0.4025], ["O", 0.9262, 0.0428, 0.7283], ["Ti", 0.429, 0.6547, 0.5493], ["Ti", 0.6151, 0.2003, 0.7079], ["Ti", 0.2505, 0.1812, 0.8343], ["O", 0.423, 0.5331, 0.4859], ["O", 0.0805, 0.0455, 0.4657], ["O", 0.8251, 0.6459, 0.2577], ["O", 0.8734, 0.0031, 0.372], ["O", 0.7585, 0.9848, 0.8287], ["Ti", 0.1152, 0.4414, 0.5231], ["Ti", 0.1864, 0.7299, 0.4611], ["O", 0.3067, 0.3304, 0.6642], ["O", 0.5239, 0.2439, 0.3807], ["O", 0.3935, 0.7352, 0.2627], ["Ti", 0.7098, 0.7727, 0.8512], ["O", 0.6069, 0.7748, 0.519], ["Ti", 0.3209, 0.9335, 0.7643], ["Ti", 0.012, 0.0809, 0.5439], ["O", 0.2409, 0.0155, 0.3874], ["Ti", 0.9533, 0.7352, 0.5457], ["Ti", 0.8523, 0.3468, 0.3676], ["O", 0.6181, 0.9845, 0.4334], ["O", 0.8505, 0.0212, 0.493], ["O", 0.1772, 0.4919, 0.7027], ["O", 0.0602, 0.7299, 0.4003], ["O", 0.5833, 0.0706, 0.8796], ["O", 0.7139, 0.1887, 0.3252], ["O", 0.3879, 0.2871, 0.8879], ["Ti", 0.6948, 0.525, 0.3084], ["O", 0.5655, 0.4032, 0.7901], ["O", 0.2909, 0.3037, 0.7766], ["O", 0.2733, 0.6822, 0.5297], ["O", 0.4925, 0.9309, 0.561], ["O", 0.668, 0.5347, 0.402], ["O", 0.6501, 0.0771, 0.6613], ["Ti", 0.3146, 0.5069, 0.6614], ["Ti", 0.5578, 0.9498, 0.8237], ["Ti", 0.6763, 0.6849, 0.704], ["O", 0.831, 0.7155, 0.4764], ["O", 0.3962, 0.0053, 0.301], ["Ti", 0.1701, 0.4427, 0.3787], ["O", 0.319, 0.8043, 0.4013], ["Ti", 0.553, 0.8814, 0.6749], ["O", 0.9717, 0.2955, 0.7946], ["Ti", 0.9755, 0.3984, 0.7294], ["O", 0.4697, 0.5647, 0.7145], ["Ti", 0.5926, 0.3337, 0.4516], ["O", 0.3324, 0.5596, 0.3474], ["O", 0.9167, 0.0984, 0.6055], ["O", 0.3577, 0.8401, 0.816], ["O", 0.9667, 0.557, 0.7071], ["Ti", 0.6669, 0.9699, 0.505], ["O", 0.8191, 0.6033, 0.5868], ["O", 0.6994, 0.8347, 0.6566], ["Ti", 0.6236, 0.6369, 0.4598], ["O", 0.9681, 0.9051, 0.5706], ["O", 0.4439, 0.2139, 0.6962], ["O", 0.8758, 0.218, 0.4099], ["Ti", 0.3806, 0.3663, 0.5341], ["O", 0.5258, 0.067, 0.7653], ["Ti", 0.925, 0.9654, 0.661], ["O", 0.0609, 0.1101, 0.8479], ["O", 0.2142, 0.1864, 0.5631], ["O", 0.5243, 0.1663, 0.4937], ["O", 0.5621, 0.855, 0.7466], ["O", 0.9962, 0.6244, 0.4961], ["O", 0.6054, 0.4618, 0.5074], ["Ti", 0.6333, 0.4665, 0.6017], ["Ti", 0.5672, 0.4142, 0.8673], ["Ti", 0.9295, 0.1149, 0.8004], ["O", 0.139, 0.5179, 0.446], ["O", 0.6167, 0.8972, 0.3155], ["Ti", 0.5406, 0.1853, 0.3128], ["O", 0.5444, 0.7912, 0.8713], ["O", 0.5117, 0.5379, 0.5901], ["O", 0.1437, 0.2673, 0.3853], ["O", 0.3523, 0.0337, 0.5994], ["Ti", 0.0215, 0.7266, 0.682], ["O", 0.0685, 0.2686, 0.4999], ["O", 0.2202, 0.8952, 0.4972], ["O", 0.3695, 0.2661, 0.4673], ["Ti", 0.7221, 0.0284, 0.3664], ["Ti", 0.5116, 0.7007, 0.3295], ["Ti", 0.5427, 0.1349, 0.568], ["O", 0.8784, 0.8423, 0.8849], ["O", 0.7667, 0.319, 0.7414], ["O", 0.8475, 0.5151, 0.3473], ["Ti", 0.4452, 0.3768, 0.7298], ["O", 0.261, 0.4568, 0.5735], ["O", 0.7871, 0.396, 0.4415], ["O", 0.1406, 0.8286, 0.7358], ["Ti", 0.3118, 0.8457, 0.6008], ["O", 0.933, 0.2799, 0.6727], ["O", 0.9666, 0.4004, 0.5677], ["H", 0.9193, 0.6611, 0.26], ["H", 0.4419, 0.8353, 0.2559], ["H", 0.2942, 0.7081, 0.2679], ["H", 0.0806, 0.6462, 0.3064], ["H", 0.9552, 0.9377, 0.8778], ["H", 0.7813, 0.3922, 0.8782], ["H", 0.6157, 0.1709, 0.8841], ["H", 0.4545, 0.7085, 0.8769]]}, "structure_after_r2scan": {"lattice_angstrom": [[11.0, 0.0, 0.0], [-5.5, 9.526, 0.0], [0.0, 0.0, 23.135]], "sites_fractional": [["Mo", 0.0798, 0.5933, 0.0753], ["S", 0.7463, 0.2587, 0.0091], ["S", 0.746, 0.2605, 0.144], ["Mo", 0.2463, 0.927, 0.076], ["S", 0.9126, 0.5935, 0.008], ["S", 0.9137, 0.5929, 0.1425], ["Mo", 0.079, 0.0929, 0.0766], ["S", 0.7455, 0.7611, 0.009], ["S", 0.7455, 0.7595, 0.1436], ["Mo", 0.2459, 0.4263, 0.0758], ["S", 0.9125, 0.0932, 0.009], ["S", 0.9126, 0.0932, 0.1442], ["Mo", 0.4128, 0.7598, 0.0759], ["S", 0.0788, 0.4254, 0.0083], ["S", 0.0801, 0.4276, 0.1435], ["Mo", 0.4122, 0.2597, 0.076], ["S", 0.0798, 0.9273, 0.0087], ["S", 0.0791, 0.9257, 0.1438], ["Mo", 0.5792, 0.5935, 0.0755], ["S", 0.2443, 0.2586, 0.0088], ["S", 0.2462, 0.2603, 0.1438], ["Mo", 0.7457, 0.9268, 0.0766], ["S", 0.4123, 0.5933, 0.0079], ["S", 0.4129, 0.5926, 0.1431], ["Mo", 0.5791, 0.0934, 0.0765], ["S", 0.2468, 0.7608, 0.0081], ["S", 0.2458, 0.7597, 0.1429], ["Mo", 0.7462, 0.4264, 0.0757], ["S", 0.413, 0.0935, 0.0085], ["S", 0.4123, 0.0937, 0.1439], ["Mo", 0.9124, 0.7599, 0.0759], ["S", 0.579, 0.4261, 0.0084], ["S", 0.5795, 0.4274, 0.1429], ["Mo", 0.9127, 0.2598, 0.0766], ["S", 0.5797, 0.9274, 0.0089], ["S", 0.5785, 0.9263, 0.144], ["Ti", 0.3122, 0.1825, 0.6361], ["Ti", 0.8571, 0.2677, 0.6093], ["Ti", 0.27, 0.8946, 0.3456], ["O", 0.3908, 0.8996, 0.6774], ["O", 0.6027, 0.6274, 0.2993], ["O", 0.6195, 0.3719, 0.2751], ["O", 0.6659, 0.5254, 0.68], ["O", 0.7104, 0.37, 0.8892], ["O", 0.433, 0.7257, 0.6276], ["Ti", 0.9014, 0.628, 0.4278], ["O", 0.3057, 0.0729, 0.8067], ["O", 0.6464, 0.6149, 0.8845], ["O", 0.1437, 0.0541, 0.6629], ["O", 0.1338, 0.7844, 0.6069], ["O", 0.1693, 0.7554, 0.29], ["Ti", 0.0107, 0.1576, 0.4238], ["Ti", 0.273, 0.0872, 0.4567], ["O", 0.7073, 0.3173, 0.6179], ["O", 0.0448, 0.449, 0.3349], ["O", 0.7453, 0.1614, 0.5472], ["O", 0.491, 0.3097, 0.5833], ["O", 0.903, 0.797, 0.6843], ["O", 0.7454, 0.7461, 0.7795], ["O", 0.6113, 0.7448, 0.4035], ["O", 0.9479, 0.0622, 0.7303], ["Ti", 0.451, 0.6789, 0.5496], ["Ti", 0.6375, 0.2229, 0.7089], ["Ti", 0.2729, 0.2037, 0.8349], ["O", 0.4444, 0.5558, 0.4867], ["O", 0.1033, 0.0712, 0.4661], ["O", 0.8444, 0.6723, 0.2592], ["O", 0.8942, 0.0265, 0.3724], ["O", 0.7789, 0.0063, 0.8293], ["Ti", 0.1342, 0.4631, 0.5244], ["Ti", 0.2113, 0.756, 0.4601], ["O", 0.3291, 0.353, 0.6639], ["O", 0.5444, 0.261, 0.3819], ["O", 0.4127, 0.7544, 0.2625], ["Ti", 0.731, 0.7919, 0.854], ["O", 0.6287, 0.7981, 0.5196], ["Ti", 0.3447, 0.9558, 0.7638], ["Ti", 0.0348, 0.103, 0.5445], ["O", 0.2551, 0.0372, 0.3838], ["Ti", 0.9739, 0.7556, 0.5464], ["Ti", 0.8729, 0.3703, 0.3683], ["O", 0.6405, 0.0081, 0.4344], ["O", 0.8743, 0.0458, 0.4938], ["O", 0.1994, 0.5137, 0.7032], ["O", 0.0812, 0.7518, 0.4001], ["O", 0.6029, 0.0902, 0.8797], ["O", 0.736, 0.2108, 0.3258], ["O", 0.4078, 0.3085, 0.8888], ["Ti", 0.715, 0.5478, 0.3086], ["O", 0.5866, 0.4269, 0.7912], ["O", 0.3087, 0.324, 0.7765], ["O", 0.2994, 0.7119, 0.5298], ["O", 0.5167, 0.9565, 0.5612], ["O", 0.6862, 0.5543, 0.403], ["O", 0.6765, 0.1002, 0.6631], ["Ti", 0.3371, 0.5295, 0.6618], ["Ti", 0.5792, 0.9691, 0.8248], ["Ti", 0.6989, 0.708, 0.7061], ["O", 0.8517, 0.7364, 0.4771], ["O", 0.4187, 0.0276, 0.3009], ["Ti", 0.1894, 0.4658, 0.3799], ["O", 0.3395, 0.8265, 0.399], ["Ti", 0.5772, 0.9043, 0.6763], ["O", 0.9945, 0.3171, 0.7957], ["Ti", 0.9974, 0.4195, 0.7307], ["O", 0.4906, 0.5864, 0.7153], ["Ti", 0.6151, 0.3592, 0.4511], ["O", 0.3508, 0.5832, 0.3484], ["O", 0.939, 0.1187, 0.6068], ["O", 0.3793, 0.8619, 0.816], ["O", 0.9876, 0.576, 0.7045], ["Ti", 0.6898, 0.9934, 0.506], ["O", 0.8404, 0.6245, 0.5878], ["O", 0.7219, 0.8561, 0.6573], ["Ti", 0.6445, 0.6586, 0.4605], ["O", 0.9908, 0.9268, 0.5704], ["O", 0.4651, 0.2358, 0.6971], ["O", 0.8976, 0.2429, 0.4117], ["Ti", 0.402, 0.3883, 0.5344], ["O", 0.5509, 0.0876, 0.7654], ["Ti", 0.947, 0.9871, 0.6628], ["O", 0.0832, 0.1318, 0.8492], ["O", 0.2366, 0.2117, 0.5643], ["O", 0.5562, 0.1958, 0.4945], ["O", 0.5837, 0.8725, 0.7475], ["O", 0.0218, 0.6504, 0.4965], ["O", 0.6251, 0.4847, 0.5081], ["Ti", 0.6533, 0.4888, 0.6029], ["Ti", 0.5885, 0.4329, 0.8693], ["Ti", 0.9513, 0.1361, 0.8024], ["O", 0.1624, 0.543, 0.4474], ["O", 0.6358, 0.9194, 0.3166], ["Ti", 0.5631, 0.2069, 0.3128], ["O", 0.5637, 0.8073, 0.8709], ["O", 0.5326, 0.5605, 0.5908], ["O", 0.1649, 0.2909, 0.3861], ["O", 0.3755, 0.0567, 0.5998], ["Ti", 0.0443, 0.7483, 0.6823], ["O", 0.0896, 0.2924, 0.5008], ["O", 0.2463, 0.9231, 0.495], ["O", 0.3923, 0.2877, 0.4678], ["Ti", 0.7426, 0.0511, 0.3667], ["Ti", 0.5303, 0.7235, 0.3303], ["Ti", 0.5663, 0.1601, 0.5686], ["O", 0.8993, 0.8698, 0.8878], ["O", 0.7899, 0.3421, 0.7423], ["O", 0.8662, 0.5374, 0.348], ["Ti", 0.4663, 0.3994, 0.7317], ["O", 0.2824, 0.4822, 0.5739], ["O", 0.8114, 0.4222, 0.4427], ["O", 0.1628, 0.8461, 0.737], ["Ti", 0.3359, 0.8683, 0.601], ["O", 0.9566, 0.2982, 0.6753], ["O", 0.9886, 0.4234, 0.5711], ["H", 0.9393, 0.6878, 0.2576], ["H", 0.4618, 0.8509, 0.2491], ["H", 0.314, 0.7301, 0.2671], ["H", 0.1007, 0.6657, 0.3066], ["H", 0.9788, 0.9644, 0.8819], ["H", 0.8063, 0.4119, 0.8762], ["H", 0.6411, 0.1917, 0.8852], ["H", 0.4739, 0.7255, 0.8789]]}, "definitions": "The barrier for holes is the channel's valence edge less the insulator's, and that for electrons is the insulator's conduction edge less the channel's. By our own rule, the glass's valence edge passes over one filled level for every 20 anions, which in oxides usually puts it 0.2 to 0.7 eV under the highest, and with nitrogen can put it further. Its conduction edge passes over up to as many empty levels that are spread over fewer than ten atoms.", "run_times": ["r²SCAN and HSE06 on the channel in our DFT code, 2 runs (3 to 12 atoms): 8 to 30 s each on 16 vCPUs (AMD EPYC, Intel Xeon).", "melt, quench and vibrations of the glass with PET-MAD, 6 runs (105 atoms): 1,273 to 3,228 s each on 4 vCPUs (AMD EPYC, Intel Xeon).", "r²SCAN relaxation of the glass in our DFT code, 6 runs (105 atoms): 143 to 1,404 s each on 16 vCPUs (AMD EPYC, Intel Xeon).", "levels of the glass in our DFT code, once with HSE06 and twice with dielectric-dependent PBE0, 6 runs (105 atoms): 282 to 732 s each on 16 vCPUs (AMD EPYC).", "melt and quench of the film with PET-MAD, 16 runs (126 atoms): 887 to 2,590 s each on 4 vCPUs (AMD EPYC, Intel Xeon).", "relaxation of the sheet on the film with PET-MAD and D3, 16 runs (162 atoms): 304 to 731 s each on 4 vCPUs (AMD EPYC, Intel Xeon).", "r²SCAN+rVV10 relaxation of the stack in our DFT code, 16 runs (162 atoms): 61 to 125 s each on 16 vCPUs (AMD EPYC, Intel Xeon)."]}